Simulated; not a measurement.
{"formula": "Ta3S5", "space_group": "P1", "property": "surface energy and work function", "of": {"face": "(2 1 -2)", "terminations": ["TaS5, with 5 Ta at 0.21 Å beneath it as cut", "5 S, with 5 Ta at 1.74 Å beneath it as cut"]}, "method": {"name": "r²SCAN on a slab", "program": "dft", "known_error": "In our r²SCAN tests, work functions were 0.2 eV too low on average and up to 0.7 (37 faces of 16 crystals), and five elements' mean surface energies within 21% of measurement; compounds' are untested."}, "notes": ["Those differ slightly, which adds to the error of any difference between the runs, and can by itself fail a check.", "The surface stress is rough: in our test on one face of a metal, it went from 0.8 to 1.9 N/m with the mesh and the thickness.", "The cut breaks 11.7 Ta–S (2.36 to 2.54 Å) and 10.1 Ta–Ta (3.22 to 3.41 Å) bonds per nm², for the two new faces together.", "The slab's two sides differ, so its energy and stress are their means, and any pair of numbers is in the order of the terminations.", "The slab is bare and stoichiometric. A learned potential (PET-OMat) chose its cut and starting positions, from which r²SCAN relaxed it, with its middle held. A reconstruction may have been missed, and no other thickness was tried.", "The values leave out spin–orbit coupling."], "caution": "Some of these results are doubtful; see the notes after them.", "values": {"mean_surface_energy_J_per_m2": 1.36, "work_function_eV": [4.2, 5.98], "mean_tensile_surface_stress_averaged_over_directions_N_per_m": 0.5, "outer_atoms_move_out_from_slab_middle_A": [{"S": {"least": 0.15, "greatest": 1.44}, "Ta": -0.14}, {"S": {"least": -0.09, "greatest": 0.01}}]}, "structure": {"cell": {"a": 5.796, "b": 7.132, "c": 7.891, "alpha": 108.34, "beta": 97.19, "gamma": 105.59}, "sites": [["Ta", "1a", 0, 0, 0], ["Ta", "1a", 0.0739, 0.3143, 0.78], ["Ta", "1a", 0.1974, 0.3949, 0.3997], ["Ta", "1a", 0.4051, 0.7927, 0.7963], ["Ta", "1a", 0.5998, 0.1948, 0.1924], ["Ta", "1a", 0.8027, 0.5905, 0.5953], ["S", "1a", 0.0356, 0.6508, 0.91], ["S", "1a", 0.1034, 0.9507, 0.6907], ["S", "1a", 0.2348, 0.0425, 0.2973], ["S", "1a", 0.303, 0.3566, 0.093], ["S", "1a", 0.451, 0.4371, 0.7016], ["S", "1a", 0.5007, 0.7469, 0.4939], ["S", "1a", 0.6341, 0.8428, 0.0991], ["S", "1a", 0.7022, 0.1538, 0.8893], ["S", "1a", 0.8192, 0.2231, 0.4875], ["S", "1a", 0.9029, 0.5516, 0.2956]], "relaxed_in": "r²SCAN", "starting_structure": "a guess, made by putting other elements into another crystal's structure, and relaxing or resizing it with learned potentials", "slab": {"atoms": 80, "thickness_A": 11.3, "surface_cell": {"a": 9.19, "b": 13.96, "gamma": 89.5}}}, "ground_state": {"method": "r²SCAN", "program": "dft", "energy_above_hull_meV_per_atom": 0, "magnetic_order": "none"}, "notes_on_the_results": {"notes": ["Relaxing forms new Ta–Ta bonds of 2.50 Å in place of severed ones.", "It moves S atoms by up to 2.1 Å, so the values are of a face that has rearranged, and may no longer end as it was cut.", "Another cut of this face gives 1.36 J/m², as the mean of its two sides.", "The remaining notes are on the crystal's structure and ground state.", "The ground state's bands, in r²SCAN, touch or overlap only slightly, and that functional can close a real gap."]}, "run_times": {"this_property": ["The learned potential PET-OMat, first guess at the structure, which DFT may not use (16 atoms): 10 s on 4 vCPUs (Intel Xeon).", "The learned potential PET-OMat, screening and relaxations of candidate slabs, 3 runs (at most 112 atoms): from 99 s (1 face) to 6.8 min (22 faces) on 16 vCPUs (Intel Xeon), summing to 10 min.", "r²SCAN relaxation in a fixed cell, 5 runs (cell with vacuum): from 95 s (32 atoms, 35 k-points, 7 steps) to 13 min (80 atoms, 15 k-points, 19 steps) on 16 vCPUs (AMD EPYC), summing to 27 min.", "r²SCAN single point, 9 runs: from 68 s (16 atoms, 696 k-points) to 2.9 min (80 atoms, 28 k-points, cell with vacuum) on 16 vCPUs (AMD EPYC), summing to 18 min.", "r²SCAN relaxation in a fixed cell (80 atoms, 12 k-points, cell with vacuum, 12 steps): 48 min on 16 vCPUs (AMD EPYC).", "r²SCAN single point (80 atoms, 24 k-points, cell with vacuum): 9.2 min on 16 vCPUs (AMD EPYC).", "Together these used 30 vCPU-hours.", "These runs were for 6 cuts of its faces together."]}}